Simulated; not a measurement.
{"formula": "MgGa4O7", "space_group": "C2/c", "property": "point defect", "of": {"defect": "Li on Mg's site"}, "method": {"name": "DD-RSH-CAM supercell at one k-point, with the atoms held where r²SCAN left them after a search in PBEsol, and corrected for its size", "program": "VASP 6.6.1, with our DFT code for the band gap and the permittivities, and pydefect 0.10.1 for the correction", "known_error": "Four deep acceptors' levels were 0.4 to 1.2 eV deeper than measured."}, "notes": ["Charges from +1 to −1 were calculated, in a supercell of 96 atoms whose images lie 10.4 Å apart. There, at one mean-value k-point, away from Γ, VASP relaxed nine defect structures with PBEsol, and then, with r²SCAN, the best at each charge that the defect held. A relaxation stops, often at its first step in the second functional, once it is predicted to gain under 4 meV more in the first or 8 meV in the second, and that gain is counted. One that runs out of steps may have up to 50 meV left. The size correction (after Kumagai and Oba) uses a static permittivity of 6 to 26 by axis.", "Only the nearest neighbours are listed, so longer bonds may be left out.", "In our tests on nine oxides of Zn, Cd or main-group metals, DD-RSH-CAM's gap was always wider than the measured one, by 0.7 eV on average. So this gap may be too wide, and levels may lie nearer one edge or both than is given.", "The remaining notes are on the crystal's structure and ground state.", "The gap in r²SCAN is typically 20 to 30% too narrow, by our tests."], "caution": "Some of these results are doubtful; see the notes after them.", "structure": {"cell": {"a": 12.581, "b": 8.856, "c": 5.471, "beta": 104.97}, "sites": [["Mg", "4e", 0, 0.2194, 0.25], ["Ga", "8f", 0.1212, 0.4359, 0.7133], ["Ga", "8f", 0.1465, 0.0836, 0.8319], ["O", "4e", 0, 0.4541, 0.25], ["O", "8f", 0.1014, 0.2414, 0.6141], ["O", "8f", 0.1053, 0.0849, 0.1302], ["O", "8f", 0.1994, 0.4364, 0.0553]], "relaxed_in": "r²SCAN", "starting_structure": "a guess, made by putting other elements into another crystal's structure, and relaxing or resizing it with learned potentials"}, "values": {"host_band_gap_eV": 6.49, "stable_charges": [0, -1], "further_charges_may_be_stable": true, "transition_levels": [{"charges": "0/-1", "above_valence_band_eV": 2.81, "below_conduction_band_eV": 3.68}]}, "ground_state": {"method": "r²SCAN", "program": "our DFT code", "energy_above_hull_meV_per_atom": 41, "magnetic_order": "none"}, "notes_on_the_results": {"notes": ["VASP then ran DD-RSH-CAM on three of the defect's structures and on the perfect cell, with the atoms held. Those are the states that were stable in r²SCAN or might become so, and the hybrid hasn't tested any other charge. The valence-band top is the perfect cell's highest level, moved by r²SCAN's step from its k-point to the true top, and the gap of 6.5 eV is DD-RSH-CAM's by our DFT code. DD-RSH-CAM's share of exact exchange falls from 100% at short range to 31% at long range, which is the inverse of the crystal's electronic permittivity, and is half way between at 0.3 Å.", "As the Fermi level rises through the gap, the defect's charge goes from 0 to −1. (0/−1) lies 2.81 eV above the valence-band top and 3.68 eV below the conduction-band bottom. No positive state was found to be stable in the gap (but no starting structure put a second hole into the first one's distortion).", "Counting from the valence-band top, the study from r²SCAN's energies, in HSE06's gap of 4.5 eV, has (0/−1) at 1.64 eV. That puts (0/−1) 2.86 eV below HSE06's conduction-band bottom. That study's energy at a charge of 0 isn't plain r²SCAN's, whose self-interaction tends to spread a carrier. The trapped hole's energy is taken from its orbital, as calculated in the same structure without that carrier.", "At a charge of −1, it has 5 O at 1.99 to 2.14 Å, where Mg had 5 O at 2.01 to 2.08 Å. At a charge of 0, with one unpaired electron and 86% of the atoms' spin on one O, it has 5 O at 1.96 to 2.18 Å, where Mg had 5 O at 2.01 to 2.08 Å.", "At a charge of 0, DD-RSH-CAM leaves a force of 0.9 eV/Å, net of any in the perfect cell, on an atom, so that state might gain up to some tenths of an eV by relaxing. With self-interaction taken out, the study in r²SCAN traps a hole 1.64 eV from the valence-band top, at a charge of 0. Methods can differ by half an eV or more on such a carrier, even on one structure."]}, "run_times": {"this_property": ["Our DFT code, r²SCAN DFPT permittivity and Born charges with their ground state (24 atoms, 36 k-points, further k-points of its own for the field's response): 33 s on 16 vCPUs (AMD EPYC).", "Our DFT code, RPA@r²SCAN dielectric matrix at one q-point with its ground state (24 atoms, 2 k-points, 1,228 empty bands, 150 eV screening cutoff): 51 s on 16 vCPUs (Intel Xeon).", "Our DFT code, DD-RSH-CAM single point (24 atoms, 30 k-points): 2.0 min on 16 vCPUs (Intel Xeon).", "Our DFT code, DD-RSH-CAM's screened stand-in single point with band energies (24 atoms, 30 k-points, bands at 2 k-points): 2.7 min on 16 vCPUs (Intel Xeon).", "Our DFT code, r²SCAN single point (24 atoms, 36 k-points): 10 s on 4 vCPUs (Intel Xeon).", "Our DFT code, HSE06 single point with band energies (24 atoms, 30 k-points, bands at 2 k-points): 93 s on 16 vCPUs (Intel Xeon).", "Our DFT code, r²SCAN single point with band energies (24 atoms, 64 k-points, bands at 4 k-points): 21 s on 4 vCPUs (Intel Xeon).", "Our DFT code, r²SCAN DFPT Γ-point phonons, permittivity and Born charges with their ground state (24 atoms, 36 k-points, further k-points of its own for the field's response): 65 s on 16 vCPUs (AMD EPYC).", "pydefect, finite-size charge corrections, 19 runs: 2 to 6 s each on 4 vCPUs (AMD EPYC), summing to 55 s.", "Its runs, timed or not, include those on the perfect crystal, and the semilocal search for the defect's structures."]}}